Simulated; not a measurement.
{"formula": "TaRh6Zn5", "space_group": "Cmmm", "property": "orbital make-up of the electronic states", "method": {"name": "r²SCAN, with Löwdin's projections of the states", "program": "our DFT code", "known_error": "In our tests on 61 crystals, our DFT code and VASP agreed within 0.05 eV on a centre and 1 point on a share nine times in ten, but another choice of orbitals often changes a share by 10 to 60% of itself, and typically moves a centre by 0.1 eV, or by 0.3 for an early metal's d and 0.7 for a metal's p."}, "notes": ["Our DFT code projects the states on free atoms' orbitals, made orthogonal by Löwdin's method, and our own script averages over energy, so counts and shares are approximate.", "A shell's centre is the mean energy of the middle 80% of its filled states, over all its element's atoms, and its marks are the means around their 10% and 90% points. Its count includes its share of the bonds, so a formally empty shell has one too.", "In our tests against measurement (in arXiv:1505.05245 and arXiv:2007.11150), r²SCAN put the d states of Zn and Cd 1.6 to 3.2 eV too high.", "Energies are from the Fermi level, and states are counted down to −12 eV, or −17 for Ta 5d and Zn 3d. A shell may have gaps between its marks, so its centre is a mean and needn't be a level. Weight in a distant band can pull a mark far out, and the centre too.", "Densities of states are of both spins, and are converged to about 5%, except beside narrow peaks and in dips. Those at the Fermi level are averaged over about 0.1 eV, so beside a steep edge they take in its tail.", "The rest of the states lies in shells that aren't named, such as most elements' outer s, or in no orbital, as between the atoms. Most metals' empty p shells aren't projected on, so their neighbours' counts and shares take in part of that weight.", "These states are calculated without spin–orbit coupling, which would split Ta 5d."], "structure": {"cell": {"a": 4.271, "b": 12.729, "c": 6.044}, "sites": [["Ta", "2a", 0, 0, 0], ["Rh", "4l", 0, 0.5, 0.2523], ["Rh", "8n", 0, 0.1665, 0.2512], ["Zn", "2d", 0, 0, 0.5], ["Zn", "4i", 0, 0.3319, 0], ["Zn", "4j", 0, 0.3337, 0.5]], "relaxed_in": "r²SCAN", "starting_structure": "a calculated one from the Alexandria database"}, "values": {"filled_shells": {"Ta 5d": {"electrons_per_atom": 3.8, "centre_eV": -3.6, "lower_mark_eV": -6.0, "upper_mark_eV": -1.5}, "Rh 4d": {"electrons_per_atom": 8.6, "centre_eV": -2.45, "lower_mark_eV": -5.0, "upper_mark_eV": -0.9}, "Zn 3d": {"electrons_per_atom": 10.0, "centre_eV": -6.97, "lower_mark_eV": -7.3, "upper_mark_eV": -6.0}}, "states_at_the_fermi_level_per_eV_per_atom": 0.36, "mean_states_per_eV_per_atom_in_ranges_from_the_fermi_level": {"−1.5 to 0 eV": 0.94, "−0.3 to 0 eV": 0.36, "0 to 0.3 eV": 0.36, "0 to 1.5 eV": 0.32}, "shares_at_the_fermi_level_percent": {"Rh 4d": 63, "Ta 5d": 7, "Zn 3d": 2, "the rest": 27}, "states_at_the_fermi_level_per_eV_per_atom_of_its_element": {"Ta 5d": 0.32, "Rh 4d": 0.45, "Zn 3d": 0.016}}, "ground_state": {"method": "r²SCAN", "program": "our DFT code", "energy_above_hull_meV_per_atom": 0, "magnetic_order": "none"}, "notes_on_the_results": {"notes": ["Within 1.5 eV of the Fermi level the density of states, per eV and atom and averaged over about 0.1 eV, is highest (1.50) at the lower end of that range. Within 1.5 eV of the Fermi level it is lowest (0.12) at +0.55 eV."]}, "run_times": {"this_property": ["Our DFT code, r²SCAN single point with density of states (12 atoms, 486 k-points, 2,816-point k-mesh for the density of states): 67 s on 16 vCPUs (Intel Xeon)."]}}